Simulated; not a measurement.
{"formula": "Bi3TeBr7", "space_group": "P3m1", "property": "refractive index and optical absorption", "method": {"name": "r²SCAN with spin–orbit coupling, by independent particles, with the shift that would give HSE06's gap without the coupling, and without excitons, local fields or phonons", "program": "dft", "known_error": "In our tests it missed 15 measured gaps of compounds of Tl, Pb or Bi by 0.4 eV on average, mostly too low, and eight refractive indices were 4% too high."}, "notes": ["Each transition is smeared by 0.1 eV, which limits how well an onset is placed.", "Local fields would lower the index and the absorption most for light polarised perpendicular to its layers. In our tests on four layered semiconductors, that index less the one within the layers was 0.2 to 0.6 too high, so a large birefringence may be half the real one, and a small one many times too small or of the wrong sign.", "The remaining notes are on the crystal's structure and ground state.", "Without spin–orbit coupling, the gap in r²SCAN+rVV10 of a compound of Pb, Bi or Po can be far wider than the real one, as it is in PbTe and Bi₂Te₃.", "With spin–orbit coupling a gap in r²SCAN+rVV10 is usually too narrow, so it needn't be nearer the real one than the gap without."], "structure": {"cell": {"a": 8.311, "c": 6.489}, "sites": [["Bi", "3d", 0.1639, 0.8361, 0], ["Te", "1a", 0, 0, 0.287], ["Br", "1b", "1/3", "2/3", 0.714], ["Br", "3d", 0.4982, 0.5018, 0.2456], ["Br", "3d", 0.8328, 0.1672, 0.7471]], "relaxed_in": "r²SCAN+rVV10", "starting_structure": "a calculated one, made by putting other elements into a structure from the Materials Project or the Crystallography Open Database and relaxing it with the learned potential PET-OMat"}, "values": {"refractive_index_at_long_wavelengths": 2.61, "electronic_permittivity": 6.82, "refractive_index_at_589_nm": 3.34, "refractive_index_at_589_nm_by_polarisation": {"across c": 3.54, "along c": 2.92}, "birefringence_at_long_wavelengths": 0.129, "birefringence_at_589_nm": 0.613, "abbe_number": null, "onset_of_direct_absorption_at_1_per_μm_eV": 2.15, "onset_above_band_gap_eV": 0.26, "onset_of_direct_absorption_at_10_per_μm_eV": 2.23, "direct_absorption_at_589_nm_per_μm": 0, "efficiency_of_an_ideal_solar_cell_0.5_μm_thick_by_direct_absorption_percent": 16.8}, "ground_state": {"method": "r²SCAN+rVV10", "program": "dft", "energy_above_hull_meV_per_atom": 14, "magnetic_order": "none"}, "notes_on_the_results": {"notes": ["Every transition is moved up by 0.37 eV, which without the coupling would make the least direct gap 3.05 eV, as in HSE06. The coupling narrows r²SCAN's least direct gap by 0.90 eV, to 1.78 eV, which the shift makes 2.15 eV. It narrows r²SCAN's band gap by 0.84 eV, and the same change turns the 2.73 eV in HSE06 into 1.89 eV.", "The polarisations' onsets lie close together: their spread, from where one reaches 1 per μm to where all do, is 0.04 eV.", "Up to 9 eV, the mean ε₂, smoothed by 0.1 eV, has peaks of 4.6 at 2.4 eV, 7.5 at 3.3 eV and 8.5 at 5.4 eV.", "The mean index doesn't rise from 656 nm to 486, where it is 3.01 and 2.92, so it has no Abbe number.", "Sunlight (AM1.5G) offers 17.2 mA/cm² above the band gap of 1.89 eV, of which a film 500 nm thick on a mirror, with no reflection at its front, absorbs 11.6 by direct transitions. With only the radiative loss of a perfect absorber with that gap, a film's efficiency would be 16.8%.", "Without the coupling, by the same functional and shift, absorption would reach 1 per μm at 3.05 eV, which is 0.32 eV above its band gap of 2.73 eV; the index at 589 nm would be 2.71; the Abbe number would be 8.0; a film's efficiency would be 3.4%."]}, "run_times": {"this_property": ["r²SCAN single point, 2 runs (11 atoms): 11 s (36 k-points) and 19 s (150 k-points) on 4 vCPUs.", "r²SCAN single point with band energies (11 atoms, 36 k-points, bands at 58 k-points): 12 s on 16 vCPUs (AMD EPYC).", "r²SCAN single point with band energies (11 atoms, 36 k-points, bands at 39 k-points): 24 s on 4 vCPUs (Intel Xeon).", "HSE06 single point with band energies (11 atoms, 36 k-points, bands at 4 k-points): 37 s on 16 vCPUs (AMD EPYC).", "r²SCAN+SOC single point with band energies (11 atoms, 36 k-points, with a search for the band edges over many further k-points): 16 s on 16 vCPUs (AMD EPYC).", "r²SCAN+SOC single point with independent-particle optics (11 atoms, 36 k-points, 2,304-point k-mesh for the optics, 244 bands): 11 min on 16 vCPUs (Intel Xeon).", "r²SCAN single point with independent-particle optics (11 atoms, 36 k-points, 2,304-point k-mesh for the optics, 122 bands): 83 s on 16 vCPUs (AMD EPYC).", "r²SCAN single point with independent-particle optics (11 atoms, 60 k-points, 122 bands, k·p interpolation between the k-points): 40 s on 4 vCPUs (Intel Xeon).", "Together these used 3.6 vCPU-hours."]}}